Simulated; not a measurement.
{"formula": "HfS2", "space_group": "R-3m", "property": "point defect", "of": {"defect": "interstitial Li"}, "method": {"name": "r²SCAN+rVV10 supercell at one k-point, searched from several starting structures in PBEsol, corrected for its size, and set against HSE06's band edges", "program": "VASP 6.6.1, with our DFT code for the band edges and the permittivity, and pydefect 0.10.1 for the correction", "known_error": "This sort of defect wasn't checked systematically, but donors' levels deeper than 0.1 eV were 0.4 eV from measured ones on average, and anion vacancies' 0.6 eV; formation energies were 0.5 eV off for Schottky and Frenkel pairs, nearly all in halides, and a like calculation of neutral oxygen vacancies was 0.8 eV off."}, "notes": ["Charges from +1 to −1 were calculated, in a supercell of 48 atoms whose images lie 9.6 Å apart. There, at one mean-value k-point, away from Γ, VASP relaxed eight defect structures with PBEsol, and then, with r²SCAN+rVV10, the best at each charge that the defect held. A relaxation stops, often at its first step in the second functional, once it is predicted to gain under 4 meV more in the first or 8 meV in the second, and that gain is counted. One that runs out of steps may have up to 50 meV left. The size correction (after Kumagai and Oba) uses a static permittivity of 5 to 36 by axis.", "Only its likeliest places were calculated, so a lower one may have been missed. Only the nearest neighbours are listed, so longer bonds may be left out.", "The remaining notes are on the crystal's structure and ground state.", "The gap in r²SCAN+rVV10 is typically 20 to 30% too narrow, by our tests."], "caution": "Some of these results are doubtful; see the notes after them.", "structure": {"cell": {"a": 3.632, "c": 35.655}, "sites": [["Hf", "6c", 0, 0, 0.0824], ["S", "6c", 0, 0, 0.2106], ["S", "6c", 0, 0, 0.3755]], "relaxed_in": "r²SCAN+rVV10", "starting_structure": "a calculated one from the Alexandria database"}, "values": {"host_band_gap_eV": 1.82, "stable_charges": [1, 0], "transition_levels": [{"charges": "+1/0", "above_valence_band_eV": 1.8, "below_conduction_band_eV": 0.02, "kind": "shallow donor"}], "formation_energy_with_fermi_level_at_valence_band_top_eV": {"+1": -1.92, "0": -0.12}, "formation_energy_with_fermi_level_in_mid_gap_eV": -1.01, "growth_for_these_energies": {"favours_the_defect": "most", "chemical_potentials_from_elements_at_0_K_eV": {"Li": -1.69}, "in_equilibrium_with": ["solid LiHf₄S₈ from Alexandria"]}}, "ground_state": {"method": "r²SCAN+rVV10", "program": "our DFT code", "energy_above_hull_meV_per_atom": 0, "magnetic_order": "none"}, "notes_on_the_results": {"notes": ["Its formation energy is below zero at every Fermi level, so either the crystal takes up this defect in bulk, or a competing phase that would limit it isn't listed.", "Aligned by the mean electrostatic potential, HSE06's valence-band top lies 0.31 eV below r²SCAN+rVV10's, and its conduction-band bottom 0.19 eV above r²SCAN+rVV10's, whose gap is 1.32 eV with the supercell's settings. These values leave out spin–orbit coupling, which hardly changes the ground state's gap. Unless it is said below, a deep level stays put while those edges move, so its depth changes by that edge's shift.", "The level (+1/0) is shallow: no deeper state of its electron was found by a search that began in PBEsol, and a hydrogen-like model with a calculated band mass of 0.56 free-electron masses binds it by roughly 0.021 eV.", "At a charge of +1, it has 6 S at 2.61 Å.", "From its element at 0 K, whatever else that would form, it costs 1.69 eV less."]}, "run_times": {"this_property": ["Our DFT code, r²SCAN single point, 2 runs (6 atoms): 6 s (100 k-points) and 9 s (338 k-points) on 4 vCPUs (AMD EPYC).", "Our DFT code, r²SCAN single point with band energies, 4 runs (6 atoms): from 6 s (100 k-points, bands at 39 k-points) to 9 s (100 k-points, bands at 61 k-points) on 4 vCPUs (AMD EPYC), summing to 29 s.", "Our DFT code, HSE06 single point with band energies, 2 runs (6 atoms, 128 k-points): 23 s (bands at 1 k-point) and 40 s (bands at 2 k-points) on 16 vCPUs (AMD EPYC).", "Our DFT code, r²SCAN DFPT Γ-point phonons, permittivity and Born charges with their ground state (6 atoms, 128 k-points, further k-points of its own for the field's response): 25 s on 16 vCPUs (AMD EPYC).", "pydefect, finite-size charge corrections, 8 runs: 3 to 4 s each on 4 vCPUs (AMD EPYC), summing to 25 s.", "Its runs, timed or not, include those on the perfect crystal, and any on an element, but not those behind its hull of competing phases."]}}